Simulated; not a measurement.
{"formula": "FeHC5O4", "space_group": "C2/m", "property": "dielectric response", "method": {"name": "r²SCAN+U (U = 2.5 eV on Fe) finite displacements for the vibrations and the Born charges, by forces and Berry phases, and HSE06 perturbation theory for the electronic permittivity, at 0 K, in its magnetic order and averaged over that order's domains", "program": "dft", "known_error": "In our tests of this method on magnetic insulators in which HSE06 gave a value, most of them with a U, the electronic permittivity was typically 5% from the measured one (12 crystals, whose mean errors reached 10%), and the static one typically 7% (15, many measured at room temperature, whose mean errors reached 21%), but no tested crystal was molecular or hydrogen-bonded."}, "notes": ["Perturbation theory here doesn't take r²SCAN with spin, so the electronic permittivity is HSE06's, on the same structure.", "HSE06, or a U, can also open a gap in a crystal that is really a metal, and an insulator's response then doesn't apply to it.", "Harmonic stretches of bonds to H lie several per cent above the real ones.", "Any group that turns in the real crystal, and would add to the static permittivity, is held here in one orientation.", "The indices and the reflectance, at normal incidence, hold well below the gap and above the vibrations, and the polarisability is by Clausius and Mossotti's relation. A single permittivity is a mean over directions, and the single index and the reflectance follow from the mean electronic permittivity. The principal indices are listed lowest first, and the birefringence is their spread.", "Tensors have x along a and y in the plane of a and b, and a Born tensor is that of the atom at its site's listed position, with a row for each direction of the field. An element's sites are numbered in the structure's order.", "The listed frequencies are harmonic, at Γ and transverse, with each degenerate set given once. Stability away from Γ wasn't calculated.", "The remaining notes are on the crystal's structure and ground state.", "Without a U, r²SCAN can turn an insulating oxide or halide with moments into a metal.", "r²SCAN can give a metal moments that are too large, or that the real one lacks, and can choose the wrong order."], "caution": "Some of these results are doubtful; see the notes after them.", "values": {"static_permittivity": 6.49, "electronic_permittivity": 3.52, "ionic_permittivity": 2.97, "refractive_index": 1.88, "principal_refractive_indices": [1.578, 2.005, 2.011], "birefringence": 0.434, "reflectance_below_the_gap": 0.093, "electronic_polarisability_Å3_per_formula_unit": 12.4, "static_permittivity_tensor": [[4.96, 0, -0.06], [0, 6.49, 0], [-0.06, 0, 8.02]], "electronic_permittivity_tensor": [[2.52, 0, 0.2], [0, 4.02, 0], [0.2, 0, 4.02]], "born_charges_e": [{"site": "Fe", "mean": 2.8, "tensor": [[2.39, 0, -0.01], [0, 3.02, 0], [0.43, 0, 3.0]]}, {"site": "H", "mean": 0.12, "tensor": [[0.17, 0, -0.06], [0, 0.17, 0], [-0.03, 0, 0.03]]}, {"site": "C1", "mean": -0.17, "tensor": [[-0.08, 0, -0.02], [0, -0.36, 0], [0.04, 0, -0.07]]}, {"site": "C2", "mean": -0.19, "tensor": [[0, 0.13, -0.03], [0.14, -0.41, 0.54], [-0.11, 0.2, -0.15]]}, {"site": "C3", "mean": 2.24, "tensor": [[0.7, -0.92, -0.19], [-0.9, 2.92, -0.04], [-0.4, 0.28, 3.1]]}, {"site": "O1", "mean": -1.64, "tensor": [[-0.73, 0.23, 0.04], [0.27, -1.26, 0.19], [-0.03, 0.35, -2.94]]}, {"site": "O2", "mean": -1.79, "tensor": [[-1.21, 0.51, 0.23], [0.39, -2.68, -0.64], [0.32, -0.85, -1.49]]}], "infrared_active_frequencies_cm-1": [116, 162, 171, 179, 193, 259, 260, 276, 354, 378, 453, 468, 552, 622, 645, 767, 804, 843, 865, 965, 1153, 1179, 1315, 1355, 1368, 1397, 1501, 1542, 1568, 3214], "permittivity_that_each_adds": [0.16, 0.0, 0.33, 1.04, 0.11, 0.13, 0.33, 0.19, 0.11, 0.0, 0.01, 0.02, 0.04, 0.04, 0.01, 0.02, 0.02, 0.0, 0.01, 0.0, 0.0, 0.0, 0.01, 0.17, 0.01, 0.02, 0.0, 0.16, 0.01, 0.0], "other_optical_frequencies_cm-1": [98, 137, 163, 167, 173, 198, 202, 222, 238, 284, 335, 338, 391, 416, 524, 683, 689, 714, 731, 819, 826, 837, 965, 1015, 1198, 1277, 1378, 1445, 1521, 1537, 1591, 1621, 3219], "highest_polar_longitudinal_frequency_cm-1": 3214}, "structure": {"cell": {"a": 6.183, "b": 17.401, "c": 4.611, "beta": 116.25}, "sites": [["Fe", "4g", 0, 0.2092, 0], ["H", "4i", 0.1908, 0, 0.4371], ["C", "4i", 0.3288, 0, 0.6844], ["C", "8j", 0.0893, 0.4297, 0.1618], ["C", "8j", 0.2122, 0.3603, 0.3504], ["O", "8j", 0.201, 0.135, 0.347], ["O", "8j", 0.2384, 0.3004, 0.2065]], "relaxed_in": "r²SCAN", "starting_structure": "a measured one from the Crystallography Open Database"}, "ground_state": {"method": "r²SCAN", "program": "dft", "energy_above_hull_meV_per_atom": 166, "magnetic_order": "ferromagnetic", "kind_of_order_is_decided_in_this_method": false}, "notes_on_the_results": {"notes": ["In r²SCAN the gap is under 0.3 eV, so the crystal was relaxed again in r²SCAN+U, with a U of 2.5 eV on Fe. These results are for that crystal, and the structure that is given is the one from which it began. The new cell is 2.0% larger, and its gap on the k-mesh is 1.38 eV.", "Of the 2.97 that the ions add to the mean permittivity, 1.04 comes from the vibration at 179 cm⁻¹ (kinetic energy 49% O and 47% Fe), 0.33 from that at 171 cm⁻¹ (76% O, 12% Fe and 12% C) and 0.33 from that at 260 cm⁻¹ (52% Fe, 26% O and 22% C). The lowest vibration that adds 0.1 or more is at 116 cm⁻¹ (54% C and 36% Fe), and adds 0.16. The polar vibrations' mean frequency, weighted by what each adds and taken over inverse squares, is 206 cm⁻¹.", "The lowest optical vibration's kinetic energy is 58% O, 28% C and 14% Fe, and the highest one's 92% H.", "The crystal has no gap in r²SCAN, and a separate run found one of 1.53 eV in HSE06.", "Where the gap without exact exchange is narrow or closed, as it is here, HSE06's electronic permittivity can be far off.", "The structure's symmetry forbids piezoelectricity.", "For comparison, the crystal was relaxed again and calculated wholly in PBEsol, with a U of 3.5 eV on Fe. Against the new cell's, its volume there is 0.2% smaller. Its gap on the k-mesh is then 1.34 eV. That gives a mean electronic permittivity of 4.03 and a static one of 7.31, with the lowest vibration at 99 cm⁻¹. That relaxation, and any run in PBEsol with phonons or Berry phases, count in this record's times, but not in its values.", "The remaining notes are on the crystal's structure and ground state.", "A distortion to a lower symmetry strains the crystal by up to 0.2% and shifts atoms by up to 0.05 Å, which is averaged out in the structure that is given."]}, "run_times": {"this_property": ["r²SCAN+U single point, 4 runs (spin-polarised): from 17 s (22 atoms, 192 k-points) to 57 s (44 atoms, 96 k-points) on 16 vCPUs (AMD EPYC), summing to 2.1 min.", "r²SCAN+U search for the lowest filling of the orbitals (44 atoms, 8 k-points, spin-polarised, light settings): 3.2 min on 16 vCPUs (AMD EPYC).", "r²SCAN+U relaxation (44 atoms, 30 k-points, spin-polarised, 7 steps): 71 s on 16 vCPUs (AMD EPYC).", "r²SCAN+U single point with band energies, 2 runs (22 atoms, 192 k-points, spin-polarised): 26 s (bands at 45 k-points) and 32 s (bands at 187 k-points) on 16 vCPUs (AMD EPYC).", "r²SCAN+U finite-difference Γ-point phonons with their ground state (22 atoms, 120 k-points, spin-polarised): 22 min on 16 vCPUs (AMD EPYC).", "r²SCAN+U single point with Berry-phase polarisation, 67 runs (22 atoms, 224 k-points, spin-polarised): 30 to 80 s each on 16 vCPUs, summing to 65 min.", "HSE06 single point (22 atoms, 40 k-points, spin-polarised): 13 min on 16 vCPUs (Intel Xeon).", "HSE06 DFPT permittivity and Born charges with their ground state (22 atoms, 40 k-points, further k-points of its own for the field's response, spin-polarised): 6.3 min on 32 vCPUs (AMD EPYC).", "PBEsol+U single point, 4 runs (spin-polarised): from 14 s (22 atoms, 192 k-points) to 39 s (44 atoms, 96 k-points) on 16 vCPUs, summing to 1.7 min.", "PBEsol+U search for the lowest filling of the orbitals (44 atoms, 8 k-points, spin-polarised, light settings): 4.8 min on 4 vCPUs (AMD EPYC).", "PBEsol+U relaxation (44 atoms, 30 k-points, spin-polarised, 6 steps): 46 s on 16 vCPUs (AMD EPYC).", "PBEsol+U single point with band energies, 2 runs (22 atoms, 192 k-points, spin-polarised): 18 s (bands at 38 k-points) and 24 s (bands at 187 k-points) on 16 vCPUs (AMD EPYC).", "PBEsol+U DFPT Γ-point phonons, permittivity and Born charges with their ground state (22 atoms, 120 k-points, 288-point k-mesh for the field's response in a reduced basis, spin-polarised): 68 min on 16 vCPUs (AMD EPYC).", "Together these used 51 vCPU-hours."]}}